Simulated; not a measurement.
{"formula": "ZnInF4", "space_group": "P1", "property": "large polarons", "method": {"name": "r²SCAN, by Fröhlich's model and Feynman's solution of it, from the band masses, the Born charges and the vibrations at Γ", "program": "dft", "known_error": "In our tests on six simple semiconductors and halides, the electrons' coupling lay within 20% of the value that follows from measurements in five (listed by Devreese, arXiv:cond-mat/0004497) and was half of it in CuCl (whose measured phonon we took from memory), and holes, edges of d or f bands and compounds of Pb, Bi or Po weren't tested."}, "notes": ["Spin–orbit coupling is left out. Where an edge is made of the levels of In, other than s levels, it can change that carrier's mass severalfold, and the other values change with the mass.", "Masses are in electron masses, at the polar phonons' energy from each band edge, and α is the Fröhlich coupling. The model leaves out short-range forces, which can trap a carrier whatever its α.", "Here k is in the reciprocal vectors of the cell that is given.", "The remaining notes are on the crystal's structure and ground state.", "The gap of a halide in r²SCAN is typically 25 to 35% too narrow, by our tests."], "caution": "Some of these results are doubtful; see the notes after them.", "values": {"electron_frohlich_coupling": 4.94, "electron_polaron_binding_meV": 221, "electron_polaron_mass_m_e": null, "hole_frohlich_coupling": 10.7, "hole_polaron_binding_meV": null, "hole_polaron_mass_m_e": null, "mean_longitudinal_polar_phonon_meV": 42}, "structure": {"cell": {"a": 4.912, "b": 4.984, "c": 6.751, "alpha": 110.52, "beta": 101.36, "gamma": 95.63}, "sites": [["Zn", "1a", 0, 0, 0], ["Zn", "1a", 0.4452, 0.4657, 0.9308], ["In", "1a", 0.2564, 0.7707, 0.4523], ["In", "1a", 0.7116, 0.1981, 0.5235], ["F", "1a", 0.087, 0.0814, 0.7273], ["F", "1a", 0.2542, 0.3908, 0.1688], ["F", "1a", 0.3207, 0.4876, 0.6249], ["F", "1a", 0.3525, 0.8372, 0.0688], ["F", "1a", 0.6556, 0.1571, 0.9277], ["F", "1a", 0.8235, 0.5838, 0.8335], ["F", "1a", 0.8379, 0.5246, 0.4128], ["F", "1a", 0.9407, 0.9585, 0.2827]], "relaxed_in": "r²SCAN", "starting_structure": "a calculated one from the Alexandria database"}, "ground_state": {"method": "r²SCAN", "program": "dft", "energy_above_hull_meV_per_atom": 54, "magnetic_order": "none"}, "notes_on_the_results": {"notes": ["ε∞ is 3.19 and ε₀ is 15.8, and 1/ε∞ − 1/ε₀, as a mean over directions, is 0.250. The longitudinal polar modes that screen most lie between 21 and 65 meV. One mean stands for them only roughly.", "Electrons, at the zone-boundary point k = (0.5, 0, 0): the conductivity mass is 0.91, and α uses ⟨√m⟩² = 1.1. Summed over the polar modes, α is 4.94, and with a mean phonon of 42 meV the length √(ħ/2mω) is 9.1 Å. The polaron is bound by 221 meV, and its mass is 6.4. With the band's anisotropy, the coupling is taken to add to the polaron's mass as α = 6.04 would in a round band. By direction and band, the masses run from about 0.44 to 3.6 or more, so one mass stands for them only roughly. The polaron's mass counts as no value, since at so strong a coupling it rises steeply with any error in α, and the carrier may trap itself.", "Holes, at the zone-boundary point k = (0.5, 0.5, −0.5): the conductivity mass is 3.1, and α uses ⟨√m⟩² = 5.0. Summed over the polar modes, α is 10.66, and with a mean phonon of 42 meV the length √(ħ/2mω) is 4.3 Å. The polaron is bound by 620 meV, and its mass is 1600. With the band's anisotropy, the coupling is taken to add to the polaron's mass as α = 13.69 would in a round band. By direction and band, the masses run from about 2.1 to 110 or more, so one mass stands for them only roughly. The polaron's binding and mass count as no value, since so strongly coupled a carrier may well trap itself and hop, which a large polaron's model doesn't describe."]}, "run_times": {"this_property": ["r²SCAN DFPT Γ-point phonons, permittivity and Born charges with their ground state (12 atoms, 72 k-points, further k-points of its own for the field's response): 78 s on 16 vCPUs (Intel Xeon).", "r²SCAN single point with band energies, 2 runs (12 atoms, 72 k-points, bands at 189 k-points): 18 to 19 s each on 16 vCPUs (Intel Xeon).", "Together these used 31 vCPU-minutes."]}}